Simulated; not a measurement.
{"formula": "Pb2YSbO6", "space_group": "C2/c", "property": "refractive index and optical absorption", "method": {"name": "r²SCAN by independent particles, moved to HSE06's gap, without excitons, local fields, phonons or spin–orbit coupling", "program": "dft", "known_error": "In our tests on 54 crystals with direct gaps over 1.2 eV, it missed the refractive index measured below the gap by 3% on average, while Abbe numbers were about a quarter too high, and absorption near the edge was often only half the measured."}, "notes": ["If p, d or f levels of Pb and Sb form a band edge, spin–orbit coupling mixes them, which can shrink the spread between polarisations.", "The onsets share the error of HSE06's gap. In our tests on 56 compounds of Tl, Pb or Bi, HSE06 without spin–orbit coupling missed the measured gap by 0.5 eV on average, and was usually too wide.", "Coordinates of k are in the reciprocal axes of the conventional cell.", "The remaining notes are on the crystal's structure and ground state.", "The gap in r²SCAN is typically 20 to 30% too narrow, by our tests.", "With spin–orbit coupling a gap in r²SCAN is usually too narrow, so it needn't be nearer the real one than the gap without."], "caution": "Some of these results are doubtful; see the notes after them.", "structure": {"cell": {"a": 10.228, "b": 5.858, "c": 10.189, "beta": 108.61}, "sites": [["Pb", "8f", 0.1325, 0.2134, 0.6274], ["Y", "4e", 0, 0.2531, 0.25], ["Sb", "4c", 0.25, 0.25, 0], ["O", "8f", 0.1006, 0.204, 0.085], ["O", "8f", 0.149, 0.0363, 0.85], ["O", "8f", 0.157, 0.4853, 0.3844]], "relaxed_in": "r²SCAN", "starting_structure": "a measured one from the Crystallography Open Database"}, "values": {"refractive_index_at_long_wavelengths": 2.22, "electronic_permittivity": 4.92, "refractive_index_at_589_nm": 2.29, "birefringence_at_long_wavelengths": 0.006, "birefringence_at_589_nm": 0.005, "abbe_number": 23, "onset_of_direct_absorption_at_1_per_μm_eV": 3.99, "onset_above_band_gap_eV": 0.04, "onset_of_direct_absorption_at_10_per_μm_eV": 4.53, "direct_absorption_at_589_nm_per_μm": 0, "efficiency_of_an_ideal_solar_cell_0.5_μm_thick_by_direct_absorption_percent": 0.0}, "ground_state": {"method": "r²SCAN", "program": "dft", "energy_above_hull_meV_per_atom": 12, "magnetic_order": "none"}, "notes_on_the_results": {"notes": ["Every transition is moved up by 0.65 eV, which makes the least direct gap 3.96 eV, as in HSE06. That is also its band gap.", "The transition across r²SCAN's least direct gap, at the zone-boundary point k = (1, 0, 0), is allowed: its Kane energy 2|p|²/m is 2.97 eV, as a mean over polarisations.", "Some polarisation reaches 1 per μm at 3.96 eV, and at 4.16 eV all of them do, a spread of 0.21 eV. The first polarisation lies at 35° from a and the last along b, 90° apart.", "Up to 11 eV, the mean ε₂, smoothed, has peaks of 8.0 at 6.7 eV and 6.0 at 8.2 eV.", "Spin–orbit coupling, which is left out, narrows the least direct gap by 0.26 eV, and may move the onsets by as much."]}, "run_times": {"this_property": ["HSE06 single point with band energies (20 atoms, 24 k-points, bands at 4 k-points): 27 s on 16 vCPUs (AMD EPYC).", "r²SCAN single point with independent-particle optics, 2 runs (20 atoms, 64 k-points): 21 s (1 k-point for the optics, 43 empty bands) and 8.5 min (72 empty bands) on 4 vCPUs (AMD EPYC).", "Together these used 43 vCPU-minutes."]}}